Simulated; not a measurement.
{"property": "core-level binding energies and their shifts (XPS)", "surface": "hydroxylated β-Ga₂O₃(010), with 5.8 terminal OH and 5.8 bridging OH per nm²", "species": "What this step leaves on the surface.", "step": "First ligand exchange, on hydroxylated β-Ga₂O₃(010), with 5.8 terminal OH and 5.8 bridging OH per nm²: Ta(NMe₂)₅ binds at O–H and loses NMe₂ as HNMe₂", "equation": "O–H* + Ta(NMe₂)₅ → O–Ta(NMe₂)₄* + HNMe₂", "notation": "A star marks what is bound to the surface. NMe₂ is dimethylamido.", "molecules": ["Ta(NMe₂)₅, pentakis(dimethylamido)tantalum (PDMAT)", "HNMe₂, dimethylamine"], "structure_from": "r²SCAN+rVV10 in our DFT code relaxed it, after a search with a learned potential. In that functional the step's energy is -1.51 eV, where a negative one is downhill. That doesn't show that the step occurs, and the product may have lower forms.", "series": ["Core levels after a step on several surfaces: Ta(NMe₂)₅ binds at X–H and loses NMe₂ as HNMe₂, changing the surface"], "slab": "The slab was cut from the bulk crystal, with 6 planes, of which the lowest 2 are held. Water was split on it, at places that were sought with the learned potential PET-MAD and ranked in r²SCAN+rVV10. Its back has the same ending, which is held too. Here its cell has 88 O, 48 Ga, 55 H, Ta, 8 C and 4 N in all, on 1.37 nm², which makes 0.73 of the added species per nm². The clean face is metastable, as a rearranged form of a slab of 168 atoms lies about 0.9 eV lower in r²SCAN+rVV10.", "definition": "A binding energy is the energy that takes one electron out of that atom's core shell, with the other electrons relaxed and the nuclei held, as in the main line of an X-ray photoelectron spectrum (XPS). It counts from the clean face's vacuum level, with the substrate's own lines held where they are on the clean face, as spectra are aligned in practice. A measured spectrum counts from the sample's Fermi level, and so lies several eV lower, so it's the distances between the lines here, the substrate's included, that compare with one. A shift is this line less the other, so that a positive one is a higher binding energy. Its initial-state part is the change in the depth of the shell's Kohn–Sham level without a hole, and its final-state part is the rest, which is negative where the hole is better screened. Satellites, multiplets and vibrations are left out.", "method": "Plane-wave PAW DFT in VASP 6.6.1, in r²SCAN, HSE06 and PBEsol, all on that one structure, with a cutoff of 450 eV, real-space projectors, Gaussian smearing of 0.05 eV, the Γ point, and the Coulomb kernel cut off across the vacuum. The PAW files are O, Ga_d, H, Ta_pv, C and N_GW. Each energy is the difference of two self-consistent total energies, with and without the hole (ΔSCF). The hole is spherical and has no spin, and the rest of the core is frozen. The runs have no spin. The electron leaves the slab. Our own classical correction turns the thin slab, with a hole in every cell, into a thick solid with one hole. It treats the hole as a charge in a layered dielectric (after Komsa and Pasquarello, Phys. Rev. Lett. 110, 095505, 2013), whose permittivity is the slab's own answer to a field in r²SCAN. With a hole the bands' fillings are held, with few or no empty bands, so VASP's warnings of too few bands and of their order are expected. The energy is minimised until a step gains under 3 meV, or for at most 16 steps (twice, if those still gain over 30), in PBEsol from the ground state's orbitals, and then in each other functional from the last one's. That aims at the state which grows out of the ground state, though where the hole pulls an empty level down, electrons can drift into it. Charges are Bader's, from critic2, and count the hole's own. They're only a rough guide to a shift, since a hole makes its atom's basin swell, and the border between two atoms of one element moves easily. So a species' gain of Bader electrons overstates what the hole draws from the slab, most of all where its atom is bonded to the surface. A bond here is a distance within about 0.4 Å of the sum of two covalent radii.", "scale": "The calculation gives only differences, so each functional is made to match one measured line of each element, which no shift depends on: Ta 4f7/2 at 21.6 eV from the Fermi level in tantalum (as given by the X-Ray Data Booklet), with HSE06 made to match r²SCAN on TaCl5 gas instead; N 1s at 405.52 eV in NH3 gas (as given by Jana and Herbert, 2023); C 1s at 290.84 eV in CH4 gas (as given by Wang and Chong, 2025); O 1s at 539.9 eV in H2O gas (as given by Ozaki et al., 2016); Ga 2p3/2 at 1116.4 eV from the Fermi level in gallium (as given by the X-Ray Data Booklet), with HSE06 made to match r²SCAN on GaMe3 gas instead. ", "known_errors": "Our lab check was on OH, water and small molecules on oxides, half of them on TiO₂. r²SCAN missed 14 measured shifts between two lines of one element in one sample by 0.30 eV on average, or 11% of their mean size (HSE06 by 0.31 eV and PBEsol by 0.29 eV), and by 1.1 at most, and had the right sign in 14 of the 14 of 0.2 eV or more. It missed 4 distances between lines of unlike elements by 0.34 eV on average, or 0.16% (HSE06 by 0.26 eV and PBEsol by 0.53 eV), and by 0.5 at most. That met our own marks. It had no case like this one, with such a species on this sort of substrate, so these values' errors may be larger. A transition metal's own line in a compound is less sure: r²SCAN missed 6 measured shifts of Ti, Cr, Fe and Co between gases by 0.45 eV on average, or 18% (HSE06 by 0.30 eV). The scale of Ta and Ga is set in a metallic crystal, and carries over to other materials less well. On such scales r²SCAN's binding energies of gases were off from measurements by -0.1 to +0.1 eV for Sn, -1.2 to -0.3 eV for Ti, -1.1 to -0.3 eV for Cr, +0.3 to +0.4 eV for Fe and +0.2 to +0.9 eV for Co (at most 0.3%), and no other element was tested. A distance between such a line and another element's has that error too, and shifts between like compounds should be surer. On the molecules by which we chose the PAW files, r²SCAN's shifts differed on average from those of all-electron PySCF, whose whole core relaxes, by 0.19 eV for Ta (6%; 3 molecules; 0.07 eV in the final-state part alone), 0.04 eV for N (1%; 8 molecules; 0.02 eV in the final-state part alone), 0.05 eV for C (1%; 10 molecules; 0.03 eV in the final-state part alone), 0.03 eV for O (2%; 8 molecules; 0.05 eV in the final-state part alone) and 0.04 eV for Ga (2%; 4 molecules; 0.29 eV in the final-state part alone). In tests on a few insulators and semiconductors, a line moved by 0.03 eV on average and 0.16 at most with the holes twice as far apart, at the same coverage (21 holes, in PBEsol); by 0.03 eV on average and 0.10 at most with a thicker slab (9 holes, in PBEsol); by 0.01 eV on average and 0.08 at most with a finer k-mesh (15 holes, in PBEsol); by 0.03 eV on average and 0.13 at most with a cutoff of 600 eV and exact projectors (9 holes, in r²SCAN). Between our thin slabs of one compound, the distance of the substrate's own lines from each other varies by up to about 0.4 eV (0.7 in SrTiO₃). No shift of a surface species from a free molecule was checked against measurements, and such a one also has the error of the face's vacuum level. The lines are for this coverage, and include the field of the species in the other cells. In three PBEsol tests outside metals, a quarter of the coverage moved a line by 0.14 to 0.37 eV, or 14 to 27% of the species' change to the vacuum level. A line also depends on its structure: bonds 0.02 Å shorter moved one molecule's Hf 4f by 0.22 eV.", "doubts_on_the_structure": ["Each line's atom is described by its bonds in the structure that was used."], "substrate": {"about": "Its own lines are of a hole on one atom near the clean slab's middle, which is only 6 Å under its outermost atoms, moved by their initial-state shifts to the mean of that element's atoms there.", "binding_energy_eV": {"Ga 2p3/2": {"r²SCAN": 1122.49, "HSE06": 1122.66, "PBEsol": 1122.23}, "O 1s": {"r²SCAN": 535.74, "HSE06": 535.76, "PBEsol": 535.77}}, "standard_deviation_of_those_atoms'_levels_in_r²SCAN_eV": {"Ga": 0.1, "O": 0.19}, "electronic_permittivity_in_the_slab's_middle_in_r²SCAN": 3.7, "change_of_the_vacuum_level_from_the_clean_face's_in_r²SCAN_eV": -0.2}, "lines": [{"line": "Ta 4f7/2", "atom": "Ta1", "which_is": "Ta in C8H24N4Ta, bonded to 4 N, and to O of the surface", "atoms_like_it_with_itself": 1, "bond_lengths_ang": {"N": [1.99, 2.0, 2.04, 2.06], "surface O": [1.94]}, "height_over_the_clean_face's_outermost_heavy_atom_ang": 1.6, "binding_energy_eV": {"r²SCAN": 29.21, "HSE06": 29.2, "PBEsol": 28.67}, "shifts": [{"from": "free Ta(NMe2)5's Ta bonded to 5 N", "eV": {"r²SCAN": -0.16, "HSE06": -0.14, "PBEsol": -0.23}, "initial-state_part_in_r²SCAN_eV": 0.51, "final-state_part_in_r²SCAN_eV": -0.67}], "in_r²SCAN": {"bader_charge_without_and_with_the_hole_e": [2.62, 2.35], "species'_gain_of_bader_electrons_with_the_hole": 0.23, "correction_for_the_hole's_images_already_included_eV": 2.88}}, {"line": "N 1s", "atom": "N2", "which_is": "N in C8H24N4Ta, bonded to 2 C and Ta", "atoms_like_it_with_itself": 4, "bond_lengths_ang": {"C": [1.44, 1.44], "Ta": [2.04]}, "height_over_the_clean_face's_outermost_heavy_atom_ang": 1.4, "binding_energy_eV": {"r²SCAN": 402.2, "HSE06": 402.25, "PBEsol": 402.33}, "shifts": [{"from": "free Ta(NMe2)5's N bonded to 2 C and Ta (the mean of 5 such atoms, at 402.88 eV in r²SCAN, which lie from 402.74 to 403.32)", "eV": {"r²SCAN": -0.68, "HSE06": -0.7, "PBEsol": -0.72}, "initial-state_part_in_r²SCAN_eV": 0.15, "final-state_part_in_r²SCAN_eV": -0.83}], "in_r²SCAN": {"bader_charge_without_and_with_the_hole_e": [-1.27, -1.2], "species'_gain_of_bader_electrons_with_the_hole": 0.13, "range_of_the_like_atoms'_initial-state_shifts_from_this_one_eV": [0.0, 0.44], "correction_for_the_hole's_images_already_included_eV": 2.82}}, {"line": "C 1s", "atom": "C3", "which_is": "C in C8H24N4Ta, bonded to 3 H and N", "atoms_like_it_with_itself": 8, "bond_lengths_ang": {"H": [1.09, 1.1, 1.1], "N": [1.45]}, "height_over_the_clean_face's_outermost_heavy_atom_ang": 2.7, "binding_energy_eV": {"r²SCAN": 290.19, "HSE06": 290.23, "PBEsol": 290.13}, "shifts": [{"from": "free Ta(NMe2)5's C bonded to 3 H and N", "eV": {"r²SCAN": -0.48, "HSE06": -0.46, "PBEsol": -0.52}, "initial-state_part_in_r²SCAN_eV": 0.22, "final-state_part_in_r²SCAN_eV": -0.7}], "in_r²SCAN": {"bader_charge_without_and_with_the_hole_e": [0.37, -0.73], "species'_gain_of_bader_electrons_with_the_hole": 0.11, "range_of_the_like_atoms'_initial-state_shifts_from_this_one_eV": [-0.12, 0.2], "correction_for_the_hole's_images_already_included_eV": 2.96}}, {"line": "O 1s", "atom": "O4", "which_is": "surface O bonded to Ga, and to Ta of the species", "atoms_like_it_with_itself": 1, "bond_lengths_ang": {"Ga": [1.86], "species Ta": [1.94]}, "hydrogen_bonds": ["accepted from O, 1.78 Å from the H"], "height_over_the_clean_face's_outermost_heavy_atom_ang": -0.4, "binding_energy_eV": {"r²SCAN": 534.73, "HSE06": 534.71, "PBEsol": 534.81}, "shifts": [{"from": "the substrate's own line", "eV": {"r²SCAN": -1.01, "HSE06": -1.04, "PBEsol": -0.96}, "initial-state_part_in_r²SCAN_eV": -0.75, "final-state_part_in_r²SCAN_eV": -0.26}], "in_r²SCAN": {"bader_charge_without_and_with_the_hole_e": [-1.26, -0.77], "correction_for_the_hole's_images_already_included_eV": 2.7}}], "agreement_of_the_functionals": {"shifts_whose_sign_they_agree_on": 4, "shifts_whose_sign_they_disagree_on": 0, "their_mean_span": "0.07 eV, or 12% of the shifts' mean size"}, "clean_face's_top_atoms'_binding_energies_in_r²SCAN_eV": ["O bonded to H and Ga, 0.2 Å deep: 536.30", "O bonded to H and Ga, 0.6 Å deep: 536.90", "O bonded to H and 2 Ga, 1.7 Å deep: 536.92", "O bonded to 3 Ga, 1.9 Å deep: 535.66", "O bonded to 4 Ga, 3.3 Å deep: 535.92"], "structure": {"about": "In Å, with z along the outward normal. The atoms with lines are numbered, and the rest of the species and the slab's nearest atoms follow.", "cell_ang": [[11.595, 0.0, 0.0], [-2.913, 11.854, 0.0], [0.0, 0.0, 27.0]], "atoms": ["Ta1 0.00 0.00 0.00", "N2 -2.01 0.31 -0.14", "C3 0.83 2.75 1.13", "O4 0.14 -0.20 -1.93", "C -2.73 -0.71 -0.85", "C -2.84 1.48 0.06", "H -3.00 -0.36 -1.87", "H -2.16 -1.64 -0.95", "H -3.69 -0.97 -0.37", "H -2.26 2.27 0.53", "H -3.72 1.26 0.68", "H -3.22 1.87 -0.90", "N 0.07 1.53 1.28", "C -0.65 1.50 2.54", "H 1.44 2.72 0.23", "H 1.49 2.90 2.00", "H 0.18 3.63 1.07", "H 0.05 1.52 3.39", "H -1.26 0.60 2.62", "H -1.31 2.37 2.65", "C 0.85 -2.72 1.10", "N -0.20 -1.72 0.98", "C -1.39 -2.18 1.68", "H 1.73 -2.43 0.53", "H 0.50 -3.69 0.72", "H 1.13 -2.86 2.15", "H -1.16 -2.41 2.73", "H -2.18 -1.43 1.65", "H -1.78 -3.11 1.23", "C 2.82 0.20 1.26", "N 2.06 -0.03 0.04", "C 2.98 -0.41 -1.00", "H 2.16 0.48 2.08", "H 3.37 -0.71 1.56", "H 3.57 0.99 1.12", "H 3.73 0.38 -1.16", "H 3.53 -1.34 -0.75", "H 2.44 -0.58 -1.94", "H 1.17 1.06 -2.66", "Ga -0.98 -0.40 -3.40", "H 7.33 -1.65 -2.80", "H 5.76 -0.37 -1.28", "H 2.23 -2.66 -2.56", "H 6.97 1.06 -2.70", "O 1.68 -2.46 -3.34", "H 4.94 2.00 -2.68", "H -0.89 2.00 -2.65", "H -0.67 -4.56 -1.36", "O 6.07 -0.36 -2.19", "O 4.42 1.50 -3.37", "O 0.19 3.12 -1.99", "O 0.22 -4.43 -1.74", "O -1.38 -2.24 -3.39", "O 1.65 1.54 -3.38", "Ga 4.74 -0.41 -3.52", "O -1.40 1.50 -3.35", "O 7.44 1.55 -3.42", "H -0.23 3.90 -1.61", "H 2.22 -4.51 -1.27", "O 7.42 -2.45 -3.35", "H 8.26 -4.26 -1.29", "O 6.00 3.12 -2.00"]}, "run_times": ["the ground state of a slab in VASP, in PBEsol and then r²SCAN and then HSE06, with its answer to a field (204 atoms): 4,173 s on 16 vCPUs (Intel Xeon).", "a core hole of a slab in VASP, in PBEsol and then r²SCAN and then HSE06, 4 runs (204 atoms): 3,030 to 4,251 s each on 16 vCPUs (AMD EPYC, Intel Xeon)."]}